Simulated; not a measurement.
{"material": "Ru(0001) on WB(110) (α-MoB structure)", "family": "metal films on ceramics with which they would react", "design": {"metal": "Ru(0001)", "substrate": "WB(110)"}, "interface": "Ru(0001) on WB(110) (α-MoB structure)", "metal_structure": "hcp", "model": "A clean film on a clean face, at 0 K. It is strained to a common cell with at least six of its atoms to a layer, and never to a smaller one or a multiple of that, even where the two lattices match, so it usually meets the face at many different sites. The work of adhesion is the work to part them, or twice the metal's surface energy if that is less. The contact angle follows from it by the Young–Dupré equation.", "method": "r²SCAN+rVV10 with PAW at 450 eV, in the DFT code. The learned potential PET-MAD searched for the face's reconstruction and the film's placing, and DFT relaxed the lowest that it found, with the ceramic's lower half held and the film's outer layers rigid. There is no dipole correction. Each material's crystal and surface energy, and an insulator's band edges, were calculated once beforehand, and aren't among this design's timed runs.", "check_against_measurements": {"summary": "This method failed its check. On 45 pairs that would react, changes in the work of adhesion were 1.3 J/m² from those of liquid drops, mostly read at second hand, where 0.45 was allowed and predicting none gives 0.94. Under half of the large changes had the right sign. The drops' works were divided by 0.78, for temperature. A real drop lies on the products of its reaction, while this film lies on the unreacted crystal. The angle was not scored, and the height and any barrier are unchecked.", "properties": {}}, "work_of_adhesion_J_per_m2": 4.53, "work_to_part_J_per_m2": 4.53, "work_to_part_before_sides_relax_J_per_m2": 6.05, "work_to_part_by_PET_MAD_J_per_m2": 3.85, "given_back_as_sides_relax_J_per_m2": {"film": 1.07, "ceramic": 0.45}, "contact_angle_degrees": 67, "metal_surface_energy_J_per_m2": 3.24, "ceramic_surface_energy_mean_of_both_faces_J_per_m2": 2.87, "first_layer_above_highest_ceramic_atom_angstrom": 1.71, "first_layer_to_nearest_ceramic_atom": {"Ru–W": {"least_angstrom": 2.53, "mean_angstrom": 2.73, "film_atoms": 12, "film_atoms_near_the_least": 9, "near_means_within_angstrom": 0.35}, "Ru–B": {"least_angstrom": 2.17, "mean_angstrom": 2.46, "film_atoms": 12, "film_atoms_near_the_least": 9, "near_means_within_angstrom": 0.35}}, "in_the_top_angstrom_of_a_cell_of_the_bare_face": "4 B and 2 W", "area_angstrom2": 74.5, "film_principal_strains": [0.043, -0.0539], "angle_as_laid_between_film_shortest_in_plane_bond_and_face_shortest_repeat_degrees": 32.5, "k_mesh": [6, 2, 1], "crystals": ["WB is indexed in I41/amd, with a = 3.124 Å, c = 16.869 Å, as DFT relaxed it. It started from the Crystallography Open Database's entry 9008954, which PET-MAD relaxed first."], "structure_relaxed_by_PET_MAD": {"cell_angstrom": [[-1.119, 4.273, 0.0], [-16.319, -4.273, 0.0], [0.0, 0.0, 27.084]], "elements": ["W", "W", "W", "W", "B", "B", "B", "B", "W", "W", "W", "W", "B", "B", "B", "B", "W", "W", "W", "W", "B", "B", "B", "B", "W", "W", "W", "W", "B", "B", "B", "B", "W", "W", "W", "W", "B", "B", "B", "B", "W", "W", "W", "W", "B", "B", "B", "B", "W", "W", "W", "W", "B", "B", "B", "B", "W", "W", "W", "W", "B", "B", "B", "B", "Ru", "Ru", "Ru", "Ru", "Ru", "Ru", "Ru", "Ru", "Ru", "Ru", "Ru", "Ru", "Ru", "Ru", "Ru", "Ru", "Ru", "Ru", "Ru", "Ru", "Ru", "Ru", "Ru", "Ru", "Ru", "Ru", "Ru", "Ru", "Ru", "Ru", "Ru", "Ru", "Ru", "Ru", "Ru", "Ru", "Ru", "Ru", "Ru", "Ru", "Ru", "Ru", "Ru", "Ru", "Ru", "Ru", "Ru", "Ru"], "positions_angstrom": [[-8.173, 1.287, 5.686], [-15.772, -2.986, 5.686], [-1.662, 2.989, 5.686], [-9.262, -1.284, 5.686], [-1.749, 0.703, 5.5], [-10.468, 0.703, 5.5], [-6.967, -0.702, 5.501], [-15.686, -0.702, 5.501], [-5.532, 0.845, 6.635], [-13.131, -3.428, 6.635], [-4.306, 3.43, 6.636], [-11.905, -0.843, 6.636], [-3.267, 1.396, 6.113], [-11.986, 1.396, 6.113], [-5.445, -1.394, 6.105], [-14.164, -1.394, 6.105], [-7.615, -0.868, 7.755], [-16.333, -0.868, 7.755], [-1.105, 0.868, 7.755], [-9.824, 0.868, 7.755], [-2.363, 2.806, 7.761], [-9.963, -1.468, 7.761], [-7.475, 1.467, 7.761], [-15.075, -2.806, 7.761], [-4.945, -1.295, 8.805], [-13.664, -1.295, 8.805], [-3.774, 1.295, 8.805], [-11.374, -2.978, 8.805], [-2.549, -0.668, 8.805], [-11.268, -0.668, 8.805], [-6.17, 0.668, 8.805], [-13.769, -3.606, 8.805], [-8.149, 1.282, 9.977], [-15.751, -2.987, 9.944], [-1.69, 2.994, 9.966], [-9.291, -1.285, 9.96], [-1.804, 0.679, 9.959], [-10.505, 0.679, 9.987], [-6.914, -0.674, 9.964], [-15.652, -0.678, 9.968], [-5.508, 0.86, 11.013], [-13.116, -3.427, 10.987], [-4.323, 3.42, 11.004], [-11.924, -0.861, 11.007], [-3.078, 1.477, 11.0], [-11.789, 1.465, 11.014], [-6.761, 2.803, 11.004], [-14.372, -1.477, 10.994], [-7.589, -0.853, 12.191], [-16.324, -0.842, 12.199], [-1.121, 0.863, 12.176], [-9.848, 0.845, 12.232], [-2.311, 2.833, 12.248], [-9.974, -1.474, 12.21], [-7.51, 1.457, 12.252], [-15.084, -2.8, 12.184], [-6.03, 3.013, 13.091], [-13.632, -1.27, 13.073], [-3.761, 1.284, 13.105], [-11.459, -3.033, 13.095], [-3.59, 3.576, 13.303], [-11.348, -0.712, 13.312], [-6.216, 0.726, 13.329], [-13.75, -3.577, 13.234], [-17.118, -0.983, 15.171], [-16.651, 1.408, 14.321], [-19.853, -1.715, 15.329], [-19.136, 0.701, 14.958], [-22.536, -2.489, 15.331], [-21.785, 0.008, 15.333], [-25.217, -3.142, 15.18], [-24.386, -0.688, 14.931], [-27.742, -3.808, 15.248], [-26.937, -1.318, 14.319], [-30.794, -4.435, 15.22], [-29.719, -1.958, 15.288], [-18.549, -0.727, 17.313], [-17.775, 1.728, 17.181], [-21.325, -1.48, 17.38], [-20.467, 1.023, 17.336], [-24.074, -2.164, 17.299], [-23.273, 0.281, 17.361], [-26.676, -2.833, 17.31], [-25.962, -0.4, 17.241], [-29.432, -3.587, 17.278], [-28.593, -1.086, 17.357], [-15.952, -0.06, 17.319], [-31.438, -1.851, 17.265], [-17.052, -1.068, 19.456], [-16.251, 1.424, 19.456], [-19.772, -1.78, 19.456], [-18.971, 0.712, 19.456], [-22.491, -2.493, 19.456], [-21.691, 0.0, 19.456], [-25.211, -3.205, 19.456], [-24.411, -0.712, 19.456], [-27.931, -3.917, 19.456], [-27.13, -1.424, 19.456], [-30.65, -4.629, 19.456], [-29.85, -2.137, 19.456], [-18.598, -0.712, 21.584], [-17.798, 1.781, 21.584], [-21.318, -1.424, 21.584], [-20.518, 1.068, 21.584], [-24.038, -2.137, 21.584], [-23.237, 0.356, 21.584], [-26.757, -2.849, 21.584], [-25.957, -0.356, 21.584], [-29.477, -3.561, 21.584], [-28.677, -1.068, 21.584], [-15.878, 0.0, 21.584], [-31.397, -1.78, 21.584]]}, "structure_relaxed_by_DFT": {"cell_angstrom": [[-1.119, 4.273, 0.0], [-16.319, -4.273, 0.0], [0.0, 0.0, 27.084]], "elements": ["W", "W", "W", "W", "B", "B", "B", "B", "W", "W", "W", "W", "B", "B", "B", "B", "W", "W", "W", "W", "B", "B", "B", "B", "W", "W", "W", "W", "B", "B", "B", "B", "W", "W", "W", "W", "B", "B", "B", "B", "W", "W", "W", "W", "B", "B", "B", "B", "W", "W", "W", "W", "B", "B", "B", "B", "W", "W", "W", "W", "B", "B", "B", "B", "Ru", "Ru", "Ru", "Ru", "Ru", "Ru", "Ru", "Ru", "Ru", "Ru", "Ru", "Ru", "Ru", "Ru", "Ru", "Ru", "Ru", "Ru", "Ru", "Ru", "Ru", "Ru", "Ru", "Ru", "Ru", "Ru", "Ru", "Ru", "Ru", "Ru", "Ru", "Ru", "Ru", "Ru", "Ru", "Ru", "Ru", "Ru", "Ru", "Ru", "Ru", "Ru", "Ru", "Ru", "Ru", "Ru", "Ru", "Ru"], "positions_angstrom": [[-8.173, 1.287, 5.686], [-15.772, -2.986, 5.686], [-1.662, 2.989, 5.686], [-9.262, -1.284, 5.686], [-1.749, 0.703, 5.5], [-10.468, 0.703, 5.5], [-6.967, -0.702, 5.501], [-15.686, -0.702, 5.501], [-5.532, 0.845, 6.635], [-13.131, -3.428, 6.635], [-4.306, 3.43, 6.636], [-11.905, -0.843, 6.636], [-3.267, 1.396, 6.113], [-11.986, 1.396, 6.113], [-5.445, -1.394, 6.105], [-14.164, -1.394, 6.105], [-7.615, -0.868, 7.755], [-16.333, -0.868, 7.755], [-1.105, 0.868, 7.755], [-9.824, 0.868, 7.755], [-2.363, 2.806, 7.761], [-9.963, -1.468, 7.761], [-7.475, 1.467, 7.761], [-15.075, -2.806, 7.761], [-4.945, -1.295, 8.805], [-13.664, -1.295, 8.805], [-3.774, 1.295, 8.805], [-11.374, -2.978, 8.805], [-2.549, -0.668, 8.805], [-11.268, -0.668, 8.805], [-6.17, 0.668, 8.805], [-13.769, -3.606, 8.805], [-8.159, 1.285, 9.97], [-15.76, -2.986, 9.945], [-1.688, 2.992, 9.96], [-9.283, -1.288, 9.961], [-1.801, 0.686, 9.96], [-10.499, 0.679, 9.99], [-6.924, -0.679, 9.962], [-15.658, -0.681, 9.975], [-5.509, 0.858, 10.995], [-13.113, -3.439, 10.984], [-4.333, 3.435, 10.994], [-11.926, -0.857, 11.005], [-3.094, 1.477, 10.982], [-11.798, 1.47, 10.99], [-6.753, 2.81, 10.975], [-14.357, -1.484, 10.983], [-7.573, -0.827, 12.179], [-16.316, -0.846, 12.19], [-1.145, 0.842, 12.17], [-9.858, 0.835, 12.221], [-2.308, 2.824, 12.267], [-9.956, -1.471, 12.225], [-7.532, 1.458, 12.279], [-15.098, -2.814, 12.206], [-6.046, 3.016, 13.072], [-13.64, -1.268, 13.084], [-3.793, 1.301, 13.096], [-11.449, -3.029, 13.078], [-3.606, 3.584, 13.325], [-11.345, -0.707, 13.329], [-6.224, 0.727, 13.318], [-13.756, -3.591, 13.218], [-17.086, -0.979, 15.157], [-16.628, 1.421, 14.368], [-19.793, -1.738, 15.323], [-19.118, 0.689, 14.92], [-22.488, -2.506, 15.31], [-21.725, -0.03, 15.305], [-25.21, -3.163, 15.156], [-24.325, -0.714, 14.929], [-27.77, -3.82, 15.245], [-26.924, -1.337, 14.338], [-30.759, -4.405, 15.198], [-29.683, -1.974, 15.277], [-18.508, -0.744, 17.322], [-17.718, 1.727, 17.148], [-21.278, -1.488, 17.377], [-20.45, 1.006, 17.332], [-24.05, -2.194, 17.291], [-23.216, 0.267, 17.341], [-26.631, -2.848, 17.309], [-25.939, -0.414, 17.243], [-29.411, -3.589, 17.287], [-28.556, -1.094, 17.346], [-15.925, -0.07, 17.326], [-31.411, -1.849, 17.247], [-17.017, -1.089, 19.413], [-16.216, 1.404, 19.413], [-19.737, -1.801, 19.413], [-18.936, 0.692, 19.413], [-22.456, -2.513, 19.413], [-21.656, -0.021, 19.413], [-25.176, -3.226, 19.413], [-24.376, -0.733, 19.413], [-27.896, -3.938, 19.413], [-27.096, -1.445, 19.413], [-30.616, -4.65, 19.413], [-29.815, -2.157, 19.413], [-18.563, -0.733, 21.541], [-17.763, 1.76, 21.541], [-21.283, -1.445, 21.541], [-20.483, 1.048, 21.541], [-24.003, -2.157, 21.541], [-23.202, 0.336, 21.541], [-26.722, -2.87, 21.541], [-25.922, -0.377, 21.541], [-29.442, -3.582, 21.541], [-28.642, -1.089, 21.541], [-15.844, -0.021, 21.541], [-31.362, -1.801, 21.541]]}, "notes_on_the_results": {"warnings": ["By PET-MAD's energies of known phases, these two would react, by 0.04 eV an atom. This is their contact before any new phase has grown."]}, "run_times": ["search of a film's placings with PET-MAD (112 atoms): 80 s on 16 vCPUs (Intel Xeon).", "r²SCAN+rVV10 relaxation of a slab, 5 runs (48 to 112 atoms): 64 to 1,013 s each on 16 vCPUs (AMD EPYC, Intel Xeon)."]}